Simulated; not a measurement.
{"formula": "Hf2Pt3", "space_group": "I4/mmm", "property": "surface energy and work function", "of": {"face": "(1 0 1)", "terminations": ["Pt, with Pt at 0.66 Å and Hf at 1.31 Å beneath it as cut", "Pt, with Hf at 0.66 Å beneath it as cut"]}, "method": {"name": "r²SCAN on a slab", "program": "dft", "known_error": "In our r²SCAN tests, work functions were 0.2 eV too low on average and up to 0.7 (37 faces of 16 crystals), and five elements' mean surface energies within 21% of measurement; compounds' are untested."}, "notes": ["The surface stress is rough: in our test on one face of a metal, it went from 0.8 to 1.9 N/m with the mesh and the thickness.", "The cut breaks 30.6 Hf–Pt (2.74 to 2.94 Å), 15.3 Pt–Pt (2.86 to 3.46 Å) and 7.7 Hf–Hf (3.46 Å) bonds per nm², for the two new faces together.", "The slab's two sides differ, so its energy and stress are their means, and any pair of numbers is in the order of the terminations.", "The slab is bare and stoichiometric. A learned potential (PET-OMat) chose its cut and starting positions, from which r²SCAN relaxed it, with its middle held. A reconstruction may have been missed, and no other thickness was tried.", "The values leave out spin–orbit coupling."], "values": {"mean_surface_energy_J_per_m2": 2.32, "work_function_eV": [4.77, 4.26], "mean_tensile_surface_stress_averaged_over_directions_N_per_m": 1.2, "outer_atoms_move_out_from_slab_middle_A": [{"Pt": -0.33}, {"Pt": -0.04}]}, "structure": {"cell": {"a": 3.463, "c": 14.693}, "sites": [["Hf", "4e", 0, 0, 0.3891], ["Pt", "2a", 0, 0, 0], ["Pt", "4e", 0, 0, 0.1945]], "relaxed_in": "r²SCAN", "starting_structure": "a calculated one from the Materials Project", "slab": {"atoms": 25, "thickness_A": 16.9, "surface_cell": {"a": 3.46, "b": 7.74, "gamma": 102.9}}}, "ground_state": {"method": "r²SCAN", "program": "dft", "energy_above_hull_meV_per_atom": 15, "magnetic_order": "none"}, "notes_on_the_results": {"notes": ["Another cut of this face gives 2.19 J/m²."]}, "run_times": {"this_property": ["The learned potential PET-OMat, first guess at the structure, which DFT may not use (5 atoms): 11 s on 4 vCPUs (AMD EPYC).", "The learned potential PET-OMat, screening and relaxations of candidate slabs, 3 runs (at most 112 atoms): from 27 s (1 face) to 3.0 min (14 faces) on 16 vCPUs, summing to 4.4 min.", "r²SCAN relaxation in a fixed cell (30 atoms, 64 k-points, cell with vacuum, 5 steps): 5.1 min on 4 vCPUs (Intel Xeon Platinum 8375C).", "r²SCAN single point, 3 runs: from 47 s (5 atoms, 2,268 k-points) to 5.8 min (30 atoms, 84 k-points, cell with vacuum) on 4 vCPUs, summing to 7.9 min.", "r²SCAN relaxation in a fixed cell, 4 runs (cell with vacuum): from 10 s (10 atoms, 121 k-points, 4 steps) to 2.8 min (50 atoms, 30 k-points, 6 steps) on 16 vCPUs (AMD EPYC), summing to 5.3 min.", "r²SCAN single point, 2 runs: 33 s (10 atoms, 256 k-points, cell with vacuum) and 73 s (5 atoms, 2,240 k-points) on 4 vCPUs (AMD EPYC).", "r²SCAN single point, 5 runs: from 32 s (20 atoms, 128 k-points, cell with vacuum) to 2.5 min (50 atoms, 56 k-points, cell with vacuum) on 16 vCPUs (AMD EPYC), summing to 6.4 min.", "Together these used 5.3 vCPU-hours.", "These runs were for 5 cuts of its faces together."]}}